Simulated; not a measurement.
{"formula": "Ag2P3", "space_group": "C2/m", "property": "point defect", "of": {"defect": "Ge on P's site", "site": ["P", "4i", 0.32, 0, 0.0256]}, "method": {"name": "r²SCAN supercell at one k-point, searched from several starting structures in PBEsol, corrected for its size, and set against HSE06's band edges", "program": "VASP 6.6.1, with our DFT code for the band edges and the permittivity, and pydefect 0.10.1 for the correction", "known_error": "Twenty-four acceptors' levels were 0.26 eV from measured ones on average, and mostly too deep; formation energies were 0.5 eV off for Schottky and Frenkel pairs, nearly all in halides, and a like calculation of neutral oxygen vacancies was 0.8 eV off."}, "notes": ["Charges from +1 to −1 were calculated, in a supercell of 50 atoms whose images lie 9.8 Å apart. There, at one mean-value k-point, away from Γ, VASP relaxed nine defect structures with PBEsol, and then, with r²SCAN, the best at each charge that the defect held. A relaxation stops, often at its first step in the second functional, once it is predicted to gain under 4 meV more in the first or 8 meV in the second, and that gain is counted. One that runs out of steps may have up to 50 meV left. The size correction (after Kumagai and Oba) uses a static permittivity of 13.4 to 17.9 by axis. Of two sites it is on the one that is lowest at a charge of −1, by 0.28 eV in PBEsol. Its other charges were started only there, and on another site its levels may differ.", "Only the nearest neighbours are listed, so longer bonds may be left out."], "structure": {"cell": {"a": 5.984, "b": 14.839, "c": 4.681, "beta": 109.64}, "sites": [["Ag", "4e", 0.25, 0.25, 0], ["Ag", "4h", 0, 0.1007, 0.5], ["P", "4i", 0.32, 0, 0.0256], ["P", "8j", 0.1698, 0.3814, 0.6846]], "relaxed_in": "r²SCAN", "starting_structure": "a calculated one, made by putting other elements into a structure from the Materials Project or the Crystallography Open Database and relaxing it with the learned potential PET-OMat"}, "values": {"host_band_gap_eV": 1.02, "stable_charges": [0, -1], "transition_levels": [{"charges": "0/-1", "above_valence_band_eV": 0.03, "below_conduction_band_eV": 0.99, "kind": "shallow acceptor"}], "formation_energy_with_fermi_level_at_valence_band_top_eV": {"0": 1.14, "-1": 1.17}, "formation_energy_with_fermi_level_in_mid_gap_eV": 0.66, "growth_for_these_energies": {"favours_the_defect": "most", "chemical_potentials_from_elements_at_0_K_eV": {"Ge": -0.12, "P": -0.08}, "in_equilibrium_with": ["the phases into which the crystal would decompose, in its place", "elemental Ag", "solid Ag₃P₁₁ from the Materials Project", "solid Ag₃GeP₇ (structure by analogy)"]}}, "ground_state": {"method": "r²SCAN", "program": "our DFT code", "energy_above_hull_meV_per_atom": 14, "magnetic_order": "none"}, "notes_on_the_results": {"notes": ["Aligned by the mean electrostatic potential, HSE06's valence-band top lies 0.35 eV below r²SCAN's, and its conduction-band bottom 0.06 eV above r²SCAN's, whose gap is 0.61 eV with the supercell's settings. Unless it is said below, a deep level stays put while those edges move, so its depth changes by that edge's shift.", "The level (0/−1) is shallow: no deeper state of its hole was found by a search that began in PBEsol, and a hydrogen-like model with a calculated band mass of 0.53 free-electron masses binds it by roughly 0.032 eV.", "At a charge of −1, it has 3 P at 2.35 to 2.39 Å and 2 Ag at 2.79 Å, where P had 3 P at 2.21 to 2.25 Å and 2 Ag at 2.96 Å.", "These energies put the crystal 14 meV per atom above its competing phases of other formulas, which is within the functional's error, so it is taken as level with them, which narrows the chemical potentials' range or fixes them.", "The remaining notes are on the crystal's structure and ground state.", "At its size, the gap in r²SCAN is typically 20 to 40% too narrow, by our tests, and can be under half the real one."]}, "run_times": {"this_property": ["Our DFT code, r²SCAN single point (10 atoms, 48 k-points): 8 s on 4 vCPUs (Intel Xeon Platinum 8488C).", "Our DFT code, HSE06 single point with band energies (10 atoms, 81 k-points, bands at 8 k-points): 2.7 min on 16 vCPUs (Intel Xeon).", "Our DFT code, r²SCAN single point with band energies (10 atoms, 108 k-points, bands at 4 k-points): 3 s on one H100 GPU.", "Our DFT code, r²SCAN DFPT Γ-point phonons, permittivity and Born charges with their ground state (10 atoms, 135 k-points, further k-points of its own for the field's response): 67 s on 16 vCPUs (AMD EPYC).", "pydefect, finite-size charge corrections, 8 runs: 2 to 3 s each on 4 vCPUs (AMD EPYC), summing to 23 s.", "Its runs, timed or not, include those on the perfect crystal, and any on an element, but not those behind its hull of competing phases."]}}